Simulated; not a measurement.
{"formula": "CuSO4", "space_group": "P-42c", "property": "effective masses", "method": {"name": "r²SCAN without spin–orbit coupling or phonons, as the bare bands' conductivity masses, averaged over each edge's carriers at 300 K", "program": "The DFT code and BoltzTraP2 26.3.1"}, "notes": ["A carrier's mass is the harmonic mean over directions.", "The distance to the next band is the least at one k-point, among the states within 0.1 eV of the edge.", "The moments are held in their order, which a real crystal may have lost at 300 K. Another order, even of nearly the same energy, can halve or double a heavy mass.", "The remaining notes are on the crystal's structure and ground state.", "r²SCAN can choose the wrong magnetic order, or give one to a crystal that really has none."], "caution": "Some of these results are doubtful; see the notes after them.", "structure": {"cell": {"a": 4.955, "c": 6.252}, "sites": [["Cu", "2e", 0, 0, 0], ["S", "2b", 0.5, 0, 0.25], ["O", "8n", 0.1741, 0.3246, 0.6154]], "relaxed_in": "r²SCAN", "starting_structure": "a calculated one from the Alexandria database"}, "values": {"electron_mass_mₑ": 5.6, "electron_masses_by_direction_mₑ": {"in the ab plane": 6.4, "along c": 4.4}, "electron_density_of_states_mass_mₑ": 4.9, "effective_density_of_conduction_states_at_300_K_per_cm3": 2.7e+20, "conduction_bottom_at": "A", "distance_to_the_next_conduction_band_of_its_spin_eV": 4.83, "hole_mass_mₑ": 4.7, "hole_masses_by_direction_mₑ": {"in the ab plane": 4.7, "along c": 4.8}, "hole_density_of_states_mass_mₑ": 7.0, "effective_density_of_valence_states_at_300_K_per_cm3": 4.7e+20, "valence_top_at": "R", "distance_to_the_next_valence_band_of_its_spin_eV": 0.21}, "ground_state": {"method": "r²SCAN", "program": "dft", "energy_above_hull_meV_per_atom": 110, "magnetic_order": "antiferromagnetic"}, "notes_on_the_results": {"notes": ["The gap of these bands, 0.93 eV, is well under HSE06's, 3.16, but HSE06 can overstate the gaps of such compounds, so either may be the nearer.", "The remaining notes are on the crystal's structure and ground state.", "The crystal's relaxation moved far from the starting structure.", "The crystal lies 110 meV per atom above another structure of this formula, a measured one (COD 9009830) in space group Pnma.", "Without a U, the gap in r²SCAN of a compound with moments on an open d shell can be several times too narrow."], "on_the_method": {"known_error": "We have no test on magnets or on bands as narrow as its electrons' and holes', whose masses depend strongly on the functional, and whose real carriers often hop as small polarons."}}, "run_times": {"this_property": ["r²SCAN single point with band energies, 4 runs (12 atoms, 256 k-points, spin-polarised): from 16 s (bands at 287 k-points) to 50 s (bands at 320 k-points) on 16 vCPUs, summing to 2.1 min.", "BoltzTraP2, band interpolation and Boltzmann transport (12 atoms, 8 bands, 307 irreducible k-points): 5 s on 4 vCPUs (AMD EPYC).", "Together these used 34 vCPU-minutes."]}}